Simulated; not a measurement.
{"formula": "Na4MnSn3S8", "space_group": "R-3m", "property": "altermagnetism and spin splitting", "method": {"name": "r²SCAN", "program": "dft", "known_error": "Its classing of a given order agreed with a second analysis for all 137 antiferromagnets in our tests, so it is as sure as the calculated order and structure."}, "notes": ["These values belong to the calculated collinear order, which may well not be the real one, and another order would have others.", "The values leave out spin–orbit coupling.", "The remaining notes are on the crystal's structure and ground state.", "Without a U, r²SCAN can turn an insulating sulfide or selenide with moments into a metal, as r²SCAN did GaV₄S₈ in our tests, though most such metals had no gap in HSE06 either.", "r²SCAN can give a metal moments that are too large, or that the real one lacks, and can choose the wrong order."], "caution": "The crystal's structure or ground state is in some doubt; see the notes after the results.", "values": {"is_altermagnet": false, "largest_spin_moment_within_a_sphere_μB": 4.37}, "structure": {"cell": {"a": 7.638, "c": 19.994}, "sites": [["Na", "3a", 0, 0, 0], ["Na", "9e", 0.5, 0, 0], ["Mn", "3b", 0, 0, 0.5], ["Sn", "9d", 0.5, 0, 0.5], ["S", "6c", 0, 0, 0.2435], ["S", "18h", 0.1642, 0.8358, 0.5726]], "relaxed_in": "r²SCAN", "starting_structure": "a calculated one from the Alexandria database"}, "ground_state": {"method": "r²SCAN", "program": "dft", "energy_above_hull_meV_per_atom": 50, "magnetic_order": "antiferromagnetic", "kind_of_order_is_decided_in_this_method": false}, "notes_on_the_results": {"notes": ["In the calculated order, spins are parallel out to 7.64 Å, and opposed in all of the Mn–Mn pairs at 7.99 Å and in all at 11.05 Å. The real crystal's pattern can be another.", "It isn't an altermagnet, since a translation takes one spin's atoms to the other's, which makes the two spins' bands the same at every k-point. None of the orders that were searched is one.", "The remaining notes are on the crystal's structure and ground state.", "The magnetic order is undecided, since the lowest states are too close to rank with confidence."]}}